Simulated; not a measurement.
{"formula": "Zr2MnGa8", "space_group": "P4/mmm", "property": "magnetic ground state among collinear orders", "method": {"name": "r²SCAN", "program": "dft", "known_error": "On metals of V to Ni other than oxides and halides in our tests, it told rightly whether a magnet has a net moment or is an antiferromagnet in 82 of 96, made strong magnets' net moments 14% too large on average, and gave moments to 13 of 22 that have no magnetic order. Its competing phases and elements may have used any of our builds. Put on one zero, their energies agreed within 0.13 meV per atom in nine of ten, but about one magnetic run in fifty ended in another state."}, "notes": ["The moments are spins alone, and a site's is that within a sphere whose radius is about 0.4 of its atom's shortest bond.", "Plain r²SCAN's moments in the antiferromagnetic metals that we tested were about right where the measured ones are large, but 1 to 2 μB too high where those are about 2 μB or less. Plain r²SCAN also gives moments, small or large, to many metals that have no magnetic order."], "caution": "Some of these results are doubtful; see the notes after them.", "structure": {"cell": {"a": 4.101, "c": 10.958}, "sites": [["Zr", "2g", 0, 0, 0.3162], ["Mn", "1a", 0, 0, 0], ["Ga", "2e", 0, 0.5, 0.5], ["Ga", "2h", 0.5, 0.5, 0.3101], ["Ga", "4i", 0, 0.5, 0.1246]], "relaxed_in": "r²SCAN", "starting_structure": "a calculated one, made by putting other elements into a structure from the Materials Project or the Crystallography Open Database and relaxing it with the learned potential PET-OMat"}, "values": {"magnetic_order": "antiferromagnetic", "kind_of_order_is_decided_in_this_method": true, "net_moment_μB_per_formula_unit": 0.0, "site_moments_μB": {"Mn": [2.53, -2.53]}, "list_of_orders": [{"order": "the ground state's order (spins opposed in all of the Mn–Mn pairs at 4.08 Å and all at 11.05 Å)", "energy_meV_per_magnetic_atom": -11.1}, {"order": "parallel spins", "energy_meV_per_magnetic_atom": 0}, {"order": "spins opposed in half of the Mn–Mn pairs at 4.08 Å and all at 11.05 Å", "energy_meV_per_magnetic_atom": 3.0}, {"order": "spins opposed in all of the Mn–Mn pairs at 4.08 Å and none at 11.05 Å", "energy_meV_per_magnetic_atom": 21}]}, "ground_state": {"method": "r²SCAN", "program": "dft", "energy_above_hull_meV_per_atom": 35}, "notes_on_the_results": {"notes": ["By their coarse meshes of k-points, the list's energies can be several meV off.", "Spins are opposed in all of the Mn–Mn pairs at 4.10 Å and in none at 5.80 Å. The spins form alternating (111) layers, 2.8 Å apart.", "This is the lowest state found from 11 collinear starts. The list's distances and energies, per Mn, are from rougher runs with fewer k-points, on the structure relaxed from parallel spins. With the two compared states relaxed and with the full k-points, this state lies 34 meV per Mn below parallel spins. The list leaves out further states, from +25 up.", "This order ends lower than in the list, after a relaxation that shifts atoms by up to 0.04 Å."]}}